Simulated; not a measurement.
{"formula": "RbBa2P5O15", "space_group": "Pc", "property": "relaxed structure and ground state", "method": {"name": "RPBE", "program": "dft", "in_general": "The crystal is relaxed with density functional theory in a plane-wave PAW code, using RPBE, a GGA functional, with spin. DFT starts from a learned potential's guess (PET-MAD or PET-OMat) where that lies near the starting structure, and from the starting structure too where the guess goes far. A few collinear magnetic orders are tried wherever a moment survives, and the relaxation keeps the starting symmetry unless such an order lowers it. All this is at 0 K, for perfectly ordered crystals, without zero-point energy, spin–orbit coupling, a Hubbard U or long-range dispersion forces."}, "structure": {"cell": {"a": 9.048, "b": 7.614, "c": 14.461, "beta": 128.68}, "sites": [["Rb", "2a", -0.0136, 0.1445, -0.0084], ["Ba", "2a", 0.1798, 0.3376, 0.3736], ["Ba", "2a", 0.5917, 0.3544, 0.2915], ["P", "2a", 0.0932, 0.3876, 0.6081], ["P", "2a", 0.3953, 0.1478, 0.9863], ["P", "2a", 0.4208, 0.1651, 0.7898], ["P", "2a", 0.7673, 0.3395, 0.6209], ["P", "2a", 0.8046, 0.05, 0.1833], ["O", "2a", 0.1904, 0.4612, 0.195], ["O", "2a", 0.2346, 0.2202, 0.6532], ["O", "2a", 0.2899, 0.0169, 0.4709], ["O", "2a", 0.3354, 0.2143, 0.8594], ["O", "2a", 0.375, 0.3042, 0.0426], ["O", "2a", 0.447, 0.0295, 0.2889], ["O", "2a", 0.58, 0.3481, 0.4973], ["O", "2a", 0.5791, 0.291, 0.8286], ["O", "2a", 0.6172, 0.1043, 0.0519], ["O", "2a", 0.7815, 0.1615, 0.6889], ["O", "2a", 0.803, 0.1248, 0.2797], ["O", "2a", 0.8305, 0.4859, 0.7083], ["O", "2a", 0.9272, 0.2974, 0.6042], ["O", "2a", 0.9704, 0.0955, 0.1876], ["O", "2a", 1.01, 0.4219, 0.4807]], "relaxed_in": "RPBE", "starting_structure": "a measured one from the Crystallography Open Database", "before_relaxation": {"space_group": "Pc", "cell": {"a": 8.681, "b": 7.312, "c": 13.837, "beta": 128.5}, "sites": [["Rb", "2a", 0, 0.1419, 0], ["Ba", "2a", 0.1846, 0.3415, 0.3802], ["Ba", "2a", 0.5922, 0.3731, 0.2901], ["P", "2a", 0.092, 0.395, 0.6084], ["P", "2a", 0.3895, 0.158, 0.984], ["P", "2a", 0.4145, 0.1497, 0.7819], ["P", "2a", 0.761, 0.3446, 0.6209], ["P", "2a", 0.8058, 0.0506, 0.1867], ["O", "2a", 0.1997, 0.4541, 0.1991], ["O", "2a", 0.2359, 0.2261, 0.6442], ["O", "2a", 0.291, 0.0118, 0.4781], ["O", "2a", 0.3274, 0.2117, 0.851], ["O", "2a", 0.3575, 0.3255, 0.0327], ["O", "2a", 0.4195, 0.0506, 0.2748], ["O", "2a", 0.5796, 0.3578, 0.4915], ["O", "2a", 0.5911, 0.2612, 0.8286], ["O", "2a", 0.6195, 0.1222, 0.0555], ["O", "2a", 0.7635, 0.1626, 0.6838], ["O", "2a", 0.8168, 0.1234, 0.2912], ["O", "2a", 0.8184, 0.4955, 0.7093], ["O", "2a", 0.9381, 0.2991, 0.6175], ["O", "2a", 0.9764, 0.0848, 0.1891], ["O", "2a", 0.9928, 0.4389, 0.4768]]}}, "values": {"volume_Å3_per_atom": 16.91, "density_g_per_cm3": 3.22, "formation_energy_eV_per_atom": -2.319, "band_gap_eV": 5.19, "least_direct_gap_eV": 5.19, "magnetic_order": "none"}, "measured": ["Measured at 173 K: a = 8.681 Å, b = 7.312 Å, c = 13.837 Å and β = 128.50° (Zhao et al., Journal of the American Chemical Society, 2014; COD 4121993). The relaxed volume is 13.1% larger. In the measured cell, the relaxed fractional coordinates put every atom within 0.25 Å of its measured place. One Rb atom's 9 nearest O in the measured crystal lie at a mean of 3.06 Å, and in the relaxed one the same atoms lie at a mean of 3.28 Å. Either the calculation or the measurement may be at fault, since published coordinates are often much less sure than the cell."], "notes_on_the_results": {"notes": ["Relaxed RbBa₂P₅O₁₅: space group Pc, 46 atoms in the primitive cell, 16.91 Å³ per atom, 3.22 g/cm³", "Neighbours: Rb has 9 O at 2.95 to 3.53 Å [1 more O at 3.77 Å]. Ba1 and Ba2 have 8 O at 2.67 to 3.34 Å [more O from 3.56 Å]. P1, P2, P3, P4 and P5 have 4 O at 1.50 to 1.66 Å. O1 and O15 have 1 P at 1.52 Å, 2 Ba at 2.81 to 3.08 Å and 1 Rb at 3.32 to 3.33 Å. O2 and O10 have 2 P at 1.63 to 1.66 Å (129 to 139° apart) and 1 Rb at 3.41 to 3.53 Å. O3, O8 and O14 have 1 P at 1.50 to 1.51 Å, 1 Ba at 2.68 to 2.80 Å and 1 Rb at 2.95 to 3.19 Å. O4, O9 and O13 have 2 P at 1.62 to 1.65 Å (131 to 143° apart). O5 and O11 have 1 P at 1.51 to 1.52 Å, 2 Ba (1 at 2.67 to 2.85 and 1 at 3.21 to 3.34 Å) and 1 Rb at 3.16 to 3.34 Å. O6 has 1 P at 1.50 Å and 1 Ba at 2.79 Å. O7 has 1 P at 1.51 Å and 2 Ba at 2.87 and 3.04 Å. O12 has 1 P at 1.50 Å and 2 Ba at 2.84 and 3.29 Å. The shortest Ba–P distance is 3.50 Å and Rb–P 3.75 Å.", "Formation energy: −2.319 eV per atom, from bcc Rb (space group Im-3m), bcc Ba (space group Im-3m), black P (space group Cmce; measured enthalpies usually start from red P or else from white P, which lies higher) and O₂ molecules.", "Magnetism: no moments survive from a start with parallel spins.", "Band gap (RPBE): 5.19 eV, direct, at Γ. The valence bands are as high at the zone-boundary point k = (0.5, 0.5, 0), to within 0.01 eV. Here k is in the reciprocal axes of the conventional cell."]}, "run_times": {"this_calculation": ["The learned potential PET-MAD, first guess at the structure, which DFT may not use (46 atoms): 21 s on 4 vCPUs (AMD EPYC).", "RPBE single point, 2 runs (46 atoms): 20 s (18 k-points, spin-polarised) and 1.7 min (48 k-points) on 16 vCPUs.", "RPBE relaxation (46 atoms, 18 k-points, 10 steps): 58 s on 16 vCPUs (AMD EPYC).", "RPBE single point with band energies, 2 runs (46 atoms, 18 k-points): 59 s (bands at 27 k-points) and 74 s (bands at 58 k-points) on 16 vCPUs (AMD EPYC).", "Together these used 85 vCPU-minutes."]}}